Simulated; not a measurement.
{"formula": "MoCr2", "space_group": "Fd-3m", "property": "plasma frequency and Fermi velocity", "method": {"name": "r²SCAN", "program": "The DFT code and BoltzTraP2 26.3.1", "known_error": "In our tests on 28 metals, its plasma frequencies missed the measured ones by 13% in the median and were mostly too high, most of all in the magnets Fe and FeSn, at 1.7 and 2.6 times the measured."}, "notes": ["BoltzTraP2 interpolated the bands from 560 irreducible k-points. The sums over the Fermi surface are at 300 K, without spin–orbit coupling. The plasma frequency is Drude's, unscreened. All electrons are taken to have one mean free path λ, which isn't calculated. Correlations that make electrons heavier are left out."], "structure": {"origin_choice": 2, "cell": {"a": 6.769}, "sites": [["Mo", "8a", 0.125, 0.125, 0.125], ["Cr", "16d", 0.5, 0.5, 0.5]], "relaxed_in": "r²SCAN", "starting_structure": "a calculated one from the Open Quantum Materials Database"}, "values": {"plasma_frequency_eV": 3.48, "rms_fermi_velocity_1e5_m_per_s": 2.15, "resistivity_times_mean_free_path_1e-16_ohm_m2": 9.96}, "ground_state": {"method": "r²SCAN", "program": "dft", "energy_above_hull_meV_per_atom": 305, "magnetic_order": "none"}, "notes_on_the_results": {"notes": ["On their own k-mesh, these sums have 1.30 states per eV and atom at the Fermi level."]}, "run_times": {"this_property": ["r²SCAN single point with band energies, 6 runs (6 atoms, 8×8×8 k-mesh): from 7 s (bands at 45 k-points) to 22 s (bands at 320 k-points) on 4 vCPUs (AMD EPYC), summing to 93 s.", "r²SCAN single point with band energies (6 atoms, 8×8×8 k-mesh, bands at 560 k-points): 6 s on 16 vCPUs (AMD EPYC).", "BoltzTraP2, band interpolation and Boltzmann transport, 4 runs (6 atoms, 6 bands): from 7 s (45 irreducible k-points) to 11 s (560 irreducible k-points) on 4 vCPUs (Intel Xeon), summing to 33 s.", "Together these used 10 vCPU-minutes."]}}